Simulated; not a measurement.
{"formula": "HfF4", "space_group": "P4_2/m", "property": "infrared spectrum", "method": {"name": "r²SCAN, from the harmonic vibrations at Γ and the Born charges", "program": "dft", "known_error": "In our tests of r²SCAN on 200 measured infrared and Raman lines of 41 crystals, half of the frequencies were within 1.6% and nine in ten within 7%, soft ones worst, but no intensity was compared with a measurement."}, "notes": ["By symmetry, the optical modes are 16Ag + 16Bg + 14Eg, seen in Raman spectra alone; 12Au + 16Eu, seen in infrared spectra alone; and 13Bu, seen in neither.", "Only a few kinds of bond are examined in naming a mode's motion, so it may also stretch others.", "The lines are at their harmonic, transverse frequencies. Stability away from Γ wasn't calculated. Intensities are areas, averaged over directions and for a mole of the formula as it's written. A relative one has the largest as 100, and is null where symmetry forbids the line. Brackets give the direction of the field that is absorbed. Only the main shares of the kinetic energy are given.", "The values leave out spin–orbit coupling.", "The remaining notes are on the crystal's structure and ground state.", "The gap of a halide in r²SCAN is typically 25 to 35% too narrow, by our tests."], "structure": {"cell": {"a": 7.867, "c": 7.681}, "sites": [["Hf", "8k", 0.1805, 0.3174, 0.2302], ["F", "4i", 0, 0.5, 0.2986], ["F", "4j", 0.1645, 0.4615, 0], ["F", "4j", 0.2084, 0.1717, 0], ["F", "4j", 0.3182, 0.8049, 0], ["F", "8k", 0.0597, 0.7885, 0.193], ["F", "8k", 0.2967, 0.5629, 0.2873]], "relaxed_in": "r²SCAN", "starting_structure": "a calculated one from the Materials Cloud three-dimensional crystals database, as copied in the data set Massive Atomic Diversity"}, "values": {"infrared_active_lines": 28, "strongest_line_cm-1": 482, "its_intensity_km_per_mol": 319, "total_intensity_km_per_mol": 1871, "highest_polar_longitudinal_frequency_cm-1": 648, "lines": [{"frequency_cm-1": 62, "symmetry": "Eg", "relative_intensity": null, "raman_active": true, "kinetic_energy": "Hf 79%, F 21%"}, {"frequency_cm-1": 69, "symmetry": "Eg", "relative_intensity": null, "raman_active": true, "kinetic_energy": "Hf 81%, F 19%"}, {"frequency_cm-1": 75, "symmetry": "Bu", "relative_intensity": null, "raman_active": false, "kinetic_energy": "Hf 84%, F 16%"}, {"frequency_cm-1": 77, "symmetry": "Bg", "relative_intensity": null, "raman_active": true, "kinetic_energy": "Hf 80%, F 20%"}, {"frequency_cm-1": 98, "symmetry": "Au (∥ c)", "relative_intensity": 0, "raman_active": false, "kinetic_energy": "Hf 94%"}, {"frequency_cm-1": 114, "symmetry": "Eu (⊥ c)", "relative_intensity": 3, "raman_active": false, "kinetic_energy": "F 87%"}, {"frequency_cm-1": 114, "symmetry": "Ag", "relative_intensity": null, "raman_active": true, "kinetic_energy": "F 68%, Hf 32%"}, {"frequency_cm-1": 117, "symmetry": "Ag", "relative_intensity": null, "raman_active": true, "kinetic_energy": "F 59%, Hf 41%"}, {"frequency_cm-1": 122, "symmetry": "Bg", "relative_intensity": null, "raman_active": true, "kinetic_energy": "F 100%"}, {"frequency_cm-1": 123, "symmetry": "Bg", "relative_intensity": null, "raman_active": true, "kinetic_energy": "F 85%"}, {"frequency_cm-1": 140, "symmetry": "Eu (⊥ c)", "relative_intensity": 13, "raman_active": false, "kinetic_energy": "F 75%, Hf 25%"}, {"frequency_cm-1": 141, "symmetry": "Bu", "relative_intensity": null, "raman_active": false, "kinetic_energy": "Hf 70%, F 30%"}, {"frequency_cm-1": 143, "symmetry": "Au (∥ c)", "relative_intensity": 1, "raman_active": false, "kinetic_energy": "F 82%, Hf 18%"}, {"frequency_cm-1": 151, "symmetry": "Ag", "relative_intensity": null, "raman_active": true, "kinetic_energy": "F 59%, Hf 41%"}, {"frequency_cm-1": 160, "symmetry": "Bu", "relative_intensity": null, "raman_active": false, "kinetic_energy": "Hf 59%, F 41%"}, {"frequency_cm-1": 160, "symmetry": "Eg", "relative_intensity": null, "raman_active": true, "kinetic_energy": "Hf 62%, F 38%"}, {"frequency_cm-1": 171, "symmetry": "Eu (⊥ c)", "relative_intensity": 5, "raman_active": false, "kinetic_energy": "F 92%"}, {"frequency_cm-1": 179, "symmetry": "Ag", "relative_intensity": null, "raman_active": true, "kinetic_energy": "F 74%, Hf 26%"}, {"frequency_cm-1": 181, "symmetry": "Eu (⊥ c)", "relative_intensity": 8, "raman_active": false, "kinetic_energy": "F 85%"}, {"frequency_cm-1": 181, "symmetry": "Bg", "relative_intensity": null, "raman_active": true, "kinetic_energy": "F 84%, Hf 16%"}, {"frequency_cm-1": 187, "symmetry": "Bg", "relative_intensity": null, "raman_active": true, "kinetic_energy": "F 83%, Hf 17%"}, {"frequency_cm-1": 196, "symmetry": "Eg", "relative_intensity": null, "raman_active": true, "kinetic_energy": "F 87%"}, {"frequency_cm-1": 198, "symmetry": "Bg", "relative_intensity": null, "raman_active": true, "kinetic_energy": "Hf 56%, F 44%"}, {"frequency_cm-1": 199, "symmetry": "Bu", "relative_intensity": null, "raman_active": false, "kinetic_energy": "F 63%, Hf 37%"}, {"frequency_cm-1": 200, "symmetry": "Ag", "relative_intensity": null, "raman_active": true, "kinetic_energy": "F 86%"}, {"frequency_cm-1": 203, "symmetry": "Eu (⊥ c)", "relative_intensity": 6, "raman_active": false, "kinetic_energy": "Hf 56%, F 44%"}, {"frequency_cm-1": 206, "symmetry": "Au (∥ c)", "relative_intensity": 45, "raman_active": false, "kinetic_energy": "F 70%, Hf 30%"}, {"frequency_cm-1": 215, "symmetry": "Eg", "relative_intensity": null, "raman_active": true, "kinetic_energy": "F 87%"}, {"frequency_cm-1": 224, "symmetry": "Eu (⊥ c)", "relative_intensity": 72, "raman_active": false, "kinetic_energy": "F 81%, Hf 19%"}, {"frequency_cm-1": 226, "symmetry": "Ag", "relative_intensity": null, "raman_active": true, "kinetic_energy": "Hf 74%, F 26%"}, {"frequency_cm-1": 226, "symmetry": "Bg", "relative_intensity": null, "raman_active": true, "kinetic_energy": "F 56%, Hf 44%"}, {"frequency_cm-1": 229, "symmetry": "Au (∥ c)", "relative_intensity": 0, "raman_active": false, "kinetic_energy": "F 63%, Hf 37%"}, {"frequency_cm-1": 240, "symmetry": "Eu (⊥ c)", "relative_intensity": 68, "raman_active": false, "kinetic_energy": "F 65%, Hf 35%"}, {"frequency_cm-1": 242, "symmetry": "Eg", "relative_intensity": null, "raman_active": true, "kinetic_energy": "F 65%, Hf 35%"}, {"frequency_cm-1": 242, "symmetry": "Bu", "relative_intensity": null, "raman_active": false, "kinetic_energy": "F 88%"}, {"frequency_cm-1": 245, "symmetry": "Au (∥ c)", "relative_intensity": 47, "raman_active": false, "kinetic_energy": "F 85%"}, {"frequency_cm-1": 247, "symmetry": "Ag", "relative_intensity": null, "raman_active": true, "kinetic_energy": "F 99%"}, {"frequency_cm-1": 248, "symmetry": "Bu", "relative_intensity": null, "raman_active": false, "kinetic_energy": "F 88%"}, {"frequency_cm-1": 258, "symmetry": "Bg", "relative_intensity": null, "raman_active": true, "kinetic_energy": "F 98%"}, {"frequency_cm-1": 261, "symmetry": "Ag", "relative_intensity": null, "raman_active": true, "kinetic_energy": "F 85%, Hf 15%"}, {"frequency_cm-1": 262, "symmetry": "Eg", "relative_intensity": null, "raman_active": true, "kinetic_energy": "F 93%"}, {"frequency_cm-1": 266, "symmetry": "Au (∥ c)", "relative_intensity": 3, "raman_active": false, "kinetic_energy": "F 79%, Hf 21%"}, {"frequency_cm-1": 270, "symmetry": "Eu (⊥ c)", "relative_intensity": 11, "raman_active": false, "kinetic_energy": "F 91%"}, {"frequency_cm-1": 276, "symmetry": "Ag", "relative_intensity": null, "raman_active": true, "kinetic_energy": "F 88%"}, {"frequency_cm-1": 279, "symmetry": "Au (∥ c)", "relative_intensity": 3, "raman_active": false, "kinetic_energy": "F 94%"}, {"frequency_cm-1": 285, "symmetry": "Eu (⊥ c)", "relative_intensity": 0, "raman_active": false, "kinetic_energy": "F 80%, Hf 20%"}, {"frequency_cm-1": 285, "symmetry": "Bg", "relative_intensity": null, "raman_active": true, "kinetic_energy": "F 99%"}, {"frequency_cm-1": 307, "symmetry": "Bg", "relative_intensity": null, "raman_active": true, "kinetic_energy": "F 99%"}, {"frequency_cm-1": 328, "symmetry": "Ag", "relative_intensity": null, "raman_active": true, "kinetic_energy": "F 89%"}, {"frequency_cm-1": 331, "symmetry": "Eu (⊥ c)", "relative_intensity": 7, "raman_active": false, "kinetic_energy": "F 93%"}, {"frequency_cm-1": 336, "symmetry": "Bu", "relative_intensity": null, "raman_active": false, "kinetic_energy": "F 89%"}, {"frequency_cm-1": 336, "symmetry": "Bg", "relative_intensity": null, "raman_active": true, "kinetic_energy": "F 69%, Hf 31%"}, {"frequency_cm-1": 355, "symmetry": "Eu (⊥ c)", "relative_intensity": 18, "raman_active": false, "kinetic_energy": "F 86%"}, {"frequency_cm-1": 358, "symmetry": "Bg", "relative_intensity": null, "raman_active": true, "kinetic_energy": "F 94%"}, {"frequency_cm-1": 359, "symmetry": "Eg", "relative_intensity": null, "raman_active": true, "kinetic_energy": "F 99%", "motion": "stretches Hf–F"}, {"frequency_cm-1": 360, "symmetry": "Ag", "relative_intensity": null, "raman_active": true, "kinetic_energy": "F 94%"}, {"frequency_cm-1": 368, "symmetry": "Bu", "relative_intensity": null, "raman_active": false, "kinetic_energy": "F 98%", "motion": "stretches Hf–F"}, {"frequency_cm-1": 382, "symmetry": "Ag", "relative_intensity": null, "raman_active": true, "kinetic_energy": "F 89%"}, {"frequency_cm-1": 384, "symmetry": "Bg", "relative_intensity": null, "raman_active": true, "kinetic_energy": "F 78%, Hf 22%"}, {"frequency_cm-1": 387, "symmetry": "Ag", "relative_intensity": null, "raman_active": true, "kinetic_energy": "F 96%"}, {"frequency_cm-1": 392, "symmetry": "Bu", "relative_intensity": null, "raman_active": false, "kinetic_energy": "F 99%", "motion": "stretches Hf–F"}, {"frequency_cm-1": 404, "symmetry": "Au (∥ c)", "relative_intensity": 6, "raman_active": false, "kinetic_energy": "F 99%", "motion": "stretches Hf–F"}, {"frequency_cm-1": 404, "symmetry": "Eg", "relative_intensity": null, "raman_active": true, "kinetic_energy": "F 98%", "motion": "stretches Hf–F"}, {"frequency_cm-1": 407, "symmetry": "Eu (⊥ c)", "relative_intensity": 11, "raman_active": false, "kinetic_energy": "F 98%"}, {"frequency_cm-1": 411, "symmetry": "Bu", "relative_intensity": null, "raman_active": false, "kinetic_energy": "F 96%", "motion": "stretches Hf–F"}, {"frequency_cm-1": 413, "symmetry": "Ag", "relative_intensity": null, "raman_active": true, "kinetic_energy": "F 99%", "motion": "stretches Hf–F"}, {"frequency_cm-1": 420, "symmetry": "Eg", "relative_intensity": null, "raman_active": true, "kinetic_energy": "F 98%", "motion": "stretches Hf–F"}, {"frequency_cm-1": 426, "symmetry": "Au (∥ c)", "relative_intensity": 14, "raman_active": false, "kinetic_energy": "F 99%", "motion": "stretches Hf–F"}, {"frequency_cm-1": 437, "symmetry": "Bu", "relative_intensity": null, "raman_active": false, "kinetic_energy": "F 96%", "motion": "stretches Hf–F"}, {"frequency_cm-1": 440, "symmetry": "Eg", "relative_intensity": null, "raman_active": true, "kinetic_energy": "F 99%", "motion": "stretches Hf–F"}, {"frequency_cm-1": 441, "symmetry": "Ag", "relative_intensity": null, "raman_active": true, "kinetic_energy": "F 90%", "motion": "stretches Hf–F"}, {"frequency_cm-1": 445, "symmetry": "Eu (⊥ c)", "relative_intensity": 54, "raman_active": false, "kinetic_energy": "F 98%", "motion": "stretches Hf–F"}, {"frequency_cm-1": 448, "symmetry": "Bu", "relative_intensity": null, "raman_active": false, "kinetic_energy": "F 96%", "motion": "stretches Hf–F"}, {"frequency_cm-1": 458, "symmetry": "Au (∥ c)", "relative_intensity": 51, "raman_active": false, "kinetic_energy": "F 98%", "motion": "stretches Hf–F"}, {"frequency_cm-1": 461, "symmetry": "Eg", "relative_intensity": null, "raman_active": true, "kinetic_energy": "F 98%", "motion": "stretches Hf–F"}, {"frequency_cm-1": 468, "symmetry": "Bg", "relative_intensity": null, "raman_active": true, "kinetic_energy": "F 97%", "motion": "stretches Hf–F"}, {"frequency_cm-1": 473, "symmetry": "Au (∥ c)", "relative_intensity": 19, "raman_active": false, "kinetic_energy": "F 97%", "motion": "stretches Hf–F"}, {"frequency_cm-1": 482, "symmetry": "Eu (⊥ c)", "relative_intensity": 100, "raman_active": false, "kinetic_energy": "F 98%", "motion": "stretches Hf–F"}, {"frequency_cm-1": 486, "symmetry": "Eg", "relative_intensity": null, "raman_active": true, "kinetic_energy": "F 97%", "motion": "stretches Hf–F"}, {"frequency_cm-1": 510, "symmetry": "Eu (⊥ c)", "relative_intensity": 12, "raman_active": false, "kinetic_energy": "F 98%", "motion": "stretches Hf–F"}, {"frequency_cm-1": 511, "symmetry": "Ag", "relative_intensity": null, "raman_active": true, "kinetic_energy": "F 99%"}, {"frequency_cm-1": 512, "symmetry": "Bg", "relative_intensity": null, "raman_active": true, "kinetic_energy": "F 96%"}, {"frequency_cm-1": 572, "symmetry": "Bu", "relative_intensity": null, "raman_active": false, "kinetic_energy": "F 100%", "motion": "stretches Hf–F"}, {"frequency_cm-1": 605, "symmetry": "Eu (⊥ c)", "relative_intensity": 6, "raman_active": false, "kinetic_energy": "F 100%", "motion": "stretches Hf–F"}, {"frequency_cm-1": 622, "symmetry": "Bg", "relative_intensity": null, "raman_active": true, "kinetic_energy": "F 98%", "motion": "stretches Hf–F"}, {"frequency_cm-1": 630, "symmetry": "Eg", "relative_intensity": null, "raman_active": true, "kinetic_energy": "F 100%", "motion": "stretches Hf–F"}, {"frequency_cm-1": 643, "symmetry": "Au (∥ c)", "relative_intensity": 2, "raman_active": false, "kinetic_energy": "F 99%", "motion": "stretches Hf–F"}]}, "ground_state": {"method": "r²SCAN", "program": "dft", "energy_above_hull_meV_per_atom": 0, "magnetic_order": "none"}, "notes_on_the_results": {"notes": ["The Born charges, as means over directions and each element's atoms, are 5.12 for Hf and −1.28 for F. A line's dipole needn't follow from the mean Born charges, since their principal values run from −2.85 to −0.62 for F."]}, "run_times": {"this_property": ["r²SCAN DFPT Γ-point phonons, permittivity and Born charges with their ground state (40 atoms, 3×3×3 k-mesh, further k-points of its own for the field's response): 2.0 min on 16 vCPUs (AMD EPYC)."]}}